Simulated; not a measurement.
{"formula": "Na4MnSbO6", "space_group": "P1", "property": "refractive index and optical absorption", "method": {"name": "r²SCAN+U by independent particles, moved to HSE06's gap, without excitons, local fields, phonons or spin–orbit coupling", "program": "dft", "known_error": "We have no test on magnets, and in our tests on 54 other crystals with direct gaps over 1.2 eV, it missed the refractive index measured below the gap by 3% on average."}, "notes": ["The onsets share the error of HSE06's gap. In our tests on 44 magnetic insulators of 3d metals, HSE06 missed the measured gap, mostly an edge of absorption, by 0.7 eV on average, and was usually too wide.", "Coordinates of k are in the reciprocal axes of the conventional cell.", "The remaining notes are on the crystal's structure and ground state.", "In our tests on oxides, the gap in r²SCAN with a U missed measured ones by 0.5 eV on average, and was about as often too wide as too narrow.", "r²SCAN+U can choose the wrong magnetic order, or give one to a crystal that really has none."], "caution": "Some of these results are doubtful; see the notes after them.", "values": {"refractive_index_at_long_wavelengths": 1.82, "electronic_permittivity": 3.3, "refractive_index_at_589_nm": 1.86, "refractive_index_at_589_nm_by_polarisation": {"at 41° from c": 1.76, "at 54° from c": 1.87, "at 27° from b": 1.95}, "birefringence_at_long_wavelengths": 0.161, "birefringence_at_589_nm": 0.187, "abbe_number": 20, "onset_of_direct_absorption_at_1_per_μm_eV": 2.91, "onset_above_band_gap_eV": 0.06, "onset_of_direct_absorption_at_10_per_μm_eV": 4.42, "direct_absorption_at_589_nm_per_μm": 0, "efficiency_of_an_ideal_solar_cell_0.5_μm_thick_by_direct_absorption_percent": 3.9}, "structure": {"cell": {"a": 5.379, "b": 5.383, "c": 5.673, "alpha": 71.73, "beta": 80.33, "gamma": 61.81}, "sites": [["Na", "1a", 0, 0, 0], ["Na", "1a", 0.0079, 0.4928, 0.4991], ["Na", "1a", 0.3116, 0.8399, 0.5039], ["Na", "1a", 0.6786, 0.1569, 0.4914], ["Mn", "1a", 0.3388, 0.3355, 0.9994], ["Sb", "1a", 0.6709, 0.6727, 0.9985], ["O", "1a", -0.0001, 0.3085, 0.1943], ["O", "1a", 0.3745, 0.5546, 0.2025], ["O", "1a", 0.3755, 0.0673, 0.8034], ["O", "1a", 0.6253, 0.444, 0.7968], ["O", "1a", 0.649, 0.8948, 0.2243], ["O", "1a", 0.9732, 0.729, 0.7734]], "relaxed_in": "r²SCAN+U (U = 1.7 eV on Mn)", "starting_structure": "a guess, made by putting other elements into another crystal's structure, and relaxing or resizing it with learned potentials"}, "ground_state": {"method": "r²SCAN+U", "program": "dft", "energy_above_hull_meV_per_atom": 6, "magnetic_order": "ferromagnetic", "kind_of_order_is_decided_in_this_method": false}, "notes_on_the_results": {"notes": ["Every transition is moved up by 1.48 eV, which makes the least direct gap 2.90 eV, as in HSE06. The band gap in HSE06 is 2.85 eV, and without phonons nothing is absorbed between the two.", "The transition across r²SCAN+U's least direct gap, at the zone-boundary point k = (0.5, 0.5, 0.5), is weak: its Kane energy 2|p|²/m is 0.08 eV, as a mean over polarisations. No transition at that point up to 3.0 eV higher has a mean Kane energy of 1 eV.", "Some polarisation reaches 1 per μm at 2.90 eV, and at 3.13 eV all of them do, a spread of 0.23 eV. The first polarisation lies at 54° from b and the last at 11° from c, 81° apart.", "Up to 10 eV, the mean ε₂, smoothed by 0.1 eV, has 5 peaks, of which the lowest in energy and the most prominent are 0.41 at 3.1 eV, 2.4 at 6.3 eV, 3.2 at 7.6 eV and 3.0 at 9.8 eV.", "Sunlight (AM1.5G) offers 2.7 mA/cm² above the band gap of 2.85 eV, of which a film 500 nm thick on a mirror, with no reflection at its front, absorbs 1.7 by direct transitions. With only the radiative loss of a perfect absorber with that gap, a film's efficiency would be 3.9%. That is as uncertain as the absorption near the edge.", "The shift exceeds the gap that it corrects, so the strength of the absorption near the edge is uncertain. Where that absorption is strong, the index is uncertain too, even at long wavelengths. In a magnet one shift for all transitions is crude, and those within an ion's own shell, which colour many such crystals, are missing. If p, d or f levels of Sb form a band edge, spin–orbit coupling mixes them, which can brighten a weak or forbidden transition, though not one that parity forbids, and can shrink the spread between polarisations.", "The remaining notes are on the crystal's structure and ground state.", "The magnetic order is undecided, since the lowest states are too close to rank with confidence.", "The gap depends on the order: in r²SCAN+U and on the same k-points, another state, with opposed spins and no net moment, has a gap that is 0.18 eV wider."]}, "run_times": {"this_property": ["HSE06 single point with band energies (12 atoms, 4×4×4 k-mesh, bands at 1 k-point, spin-polarised): 29 s on 16 vCPUs (AMD EPYC).", "r²SCAN+U single point with independent-particle optics (12 atoms, 336 k-points, 91 bands, k·p interpolation between the k-points, spin-polarised): 81 s on 16 vCPUs (AMD EPYC).", "r²SCAN+U single point with independent-particle optics (12 atoms, 336 k-points, 1 k-point for the optics, 21 empty bands, spin-polarised): 38 s on 16 vCPUs (AMD EPYC).", "Together these used 39 vCPU-minutes."]}}